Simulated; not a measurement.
{"formula": "CdO", "space_group": "I4/m", "property": "spin–orbit splittings at the band edges", "method": {"name": "r²SCAN with spin–orbit coupling", "program": "dft", "known_error": "In our tests on 11 semiconductors with no atom heavier than tellurium, r²SCAN's split-off energies were typically 5% under the measured ones (in Carrier and Wei, arXiv:cond-mat/0403409), while its gaps are usually too narrow, and its spin splittings have had only one test against measurement (Sakano et al., arXiv:1205.3005)."}, "notes": ["The bands, and so the gap, were made self-consistent with spin–orbit coupling, with no atom moved.", "The crystal has an inversion, which with time reversal keeps every level twofold, so no band's spins are split.", "Coordinates of k are in the reciprocal axes of the conventional cell.", "The remaining notes are on the crystal's structure and ground state.", "The gap of an oxide of Zn, Cd, In or tetravalent Sn in r²SCAN is often half the real one."], "structure": {"cell": {"a": 9.066, "c": 3.76}, "sites": [["Cd", "8h", 0.1108, 0.289, 0], ["O", "8h", 0.1231, 0.7078, 0]], "relaxed_in": "r²SCAN", "starting_structure": "a calculated one from the Alexandria database"}, "values": {"r²SCAN_gap_without_the_coupling_eV": 0.62, "r²SCAN_gap_with_the_coupling_eV": 0.61, "valence_top_at": "zone-boundary point k = (1, 0, 0)", "conduction_bottom_at": "Γ", "valence_spin_splitting_meV": 0, "valence_spin_splitting_coefficient_α_eV_Å": 0, "conduction_spin_splitting_meV": 0, "conduction_spin_splitting_coefficient_α_eV_Å": 0}, "measured": ["Measured on CdO (phase not stated): band gap 0.84 eV (100 K, indirect, thermoreflectance).", "Measured on CdO (Fm-3m): optical gap 2.29 eV (polycrystal, direct, Burstein-shifted, electron concentration 0.9 to 1.6e20 cm-3, photocurrent quantum yield spectra).", "Measured on CdO (Fm-3m): optical gap 2.5 eV."], "ground_state": {"method": "r²SCAN", "program": "dft", "energy_above_hull_meV_per_atom": 171, "magnetic_order": "none"}, "notes_on_the_results": {"notes": ["Without the coupling, neither edge is a threefold level that lies clear of the other bands, so no split-off energy is given.", "The remaining notes are on the crystal's structure and ground state.", "The crystal lies 171 meV per atom above another structure of this formula, a measured one (COD 9006671) in space group Fm-3m."]}, "run_times": {"this_property": ["r²SCAN+SOC single point with band energies (8 atoms, 160 k-points, with a search for the band edges over many further k-points): 13 s on 16 vCPUs (Intel Xeon)."]}}